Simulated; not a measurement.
{"formula": "GaP", "space_group": "F-43m", "property": "a dopant's or impurity's charge states, levels and formation energy", "of": {"defect": "interstitial Cu"}, "series": ["Guests between the atoms in GaP (F-43m)", "Cu between the atoms in different crystals"], "results": {"r²SCAN": {"method": {"name": "r²SCAN supercell at one k-point, searched from several starting structures in PBEsol, with more supplied afterwards, corrected for its size, and set against HSE06's band edges, with the energies of the states that are stable or nearly so from a larger supercell of 128 atoms", "program": "VASP 6.6.1 for the supercells and the alignment of the band edges, and our DFT code for the host's permittivities, gap in HSE06 and competing phases, with our own scripts for the search, the relaxations and the size correction", "known_error": "As it's run here, against 10 measured levels of interstitials (all in Si or Ge), this method was 0.08 eV off on average, or 7% of the gap (18% at worst), where guessing mid-gap is 27% off. Any that it didn't find in the gap (2) count as at its edge. That passed our mark. The tests of the method as it's run here weren't blind: the calculation, and our rules for which values count, were refined after results on those cases had been seen, though nothing was fitted to them. Formation energies were checked only for 8 interstitial 3d metals in Si, and were 0.43 eV (16%) from measured ones on average, and mostly too low.", "formation_energies": "They are VASP's, all lowered by 0.01 eV, which is our DFT code's difference from it on single points at a charge of +1, each with its own elements. That is because VASP's PAW files here are lighter."}, "values": {"host_band_gap_in_HSE06_eV": 2.26, "stable_charges": [1, -1], "transition_levels": [{"charges": "+1/-1", "above_valence_band_eV": 1.95, "below_conduction_band_eV": 0.31}], "formation_energy_with_fermi_level_at_valence_band_top_eV": {"+1": 0.66, "0": 2.77, "-1": 4.57}, "formation_energy_with_fermi_level_in_mid_gap_eV": 1.79, "growth_for_these_energies": {"favours_the_defect": "most", "chemical_potentials_from_elements_at_0_K_eV": {"Cu": 0.0}, "in_equilibrium_with": ["elemental Cu"]}}, "bader_charges": {"method": "Bader's partition of r²SCAN's density in our DFT code, on VASP's structures and spins, in units of e. They are usually much smaller than formal charges.", "by_the_cell's_charge": {"+1": {"guest": 0.36, "nearest_neighbours": [{"element": "Ga", "count": 6, "mean_charge": 0.92, "in_the_perfect_crystal": 0.92}, {"element": "P", "count": 4, "mean_charge": -0.96, "in_the_perfect_crystal": -0.92}]}, "−1": {"guest": 0.2, "nearest_neighbours": [{"element": "Ga", "count": 1, "mean_charge": 0.41, "in_the_perfect_crystal": 0.92}, {"element": "P", "count": 3, "mean_charge": -0.9, "in_the_perfect_crystal": -0.92}]}}}, "second_code": {"method": "Our DFT code repeated the stable states in r²SCAN as single points on VASP's structures and spins, with its own PAW files and its own energies of the elements. It then searched each for a lower electronic state, with the spin free and the atoms held. The structures, the band edges, any change in a larger supercell and any hydrogen-like estimate are taken from the first calculation, so those aren't checked.", "levels_above_valence_band": {"(+1/−1)": {"VASP_eV": 1.95, "dft_eV": 1.95, "difference_as_percent_of_the_gap": 0.1}}, "formation_energy_from_the_elements_in_mid_gap": {"VASP_eV": 1.79, "dft_eV": 1.79, "difference_as_percent": -0.3}, "search_by_charge": {"+1": "It found no state more than 0.05 eV lower.", "−1": "It found no state more than 0.05 eV lower."}}}, "HSE06": {"method": {"name": "HSE06 supercell at one k-point, with the atoms relaxed from where r²SCAN left them after a search in PBEsol, and from the structures that were supplied afterwards, and corrected for its size, with r²SCAN's changes of energy in a larger supercell of 128 atoms", "program": "Our DFT code, after the semilocal runs in VASP 6.6.1, with our own scripts for the search, the relaxations and the size correction", "known_error": "As it's run here, against 9 measured levels of interstitials (all in Si or Ge), this method was 0.13 eV off on average, or 12% of the gap (28% at worst), where guessing mid-gap is 26% off. Any that it didn't find in the gap (2) count as at its edge. That missed our pass mark, since it lacked over a fifth of the levels. It gave no value for 1 more. The tests of the method as it's run here weren't blind: the calculation, and our rules for which values count, were refined after results on those cases had been seen, though nothing was fitted to them."}, "values": {"host_band_gap_eV": 2.26, "stable_charges": [1, -1], "further_charges_may_be_stable": true, "transition_levels": [{"charges": "+1/-1", "above_valence_band_eV": 2.08, "below_conduction_band_eV": 0.18}]}}, "DD-RSH-CAM": {"method": {"name": "DD-RSH-CAM supercell at one k-point, with the atoms relaxed from where r²SCAN left them after a search in PBEsol, and from the structures that were supplied afterwards, and corrected for its size, with r²SCAN's changes of energy in a larger supercell of 128 atoms", "program": "Our DFT code, after the semilocal runs in VASP 6.6.1, with our own scripts for the search, the relaxations and the size correction", "known_error": "As it's run here, against 9 measured levels of interstitials (all in Si or Ge), this method was 0.23 eV off on average, or 20% of the gap (54% at worst), and mostly too high, where guessing mid-gap is 26% off. Any that it didn't find in the gap (2) count as at its edge. That missed our pass mark, since it lacked over a fifth of the levels. It gave no value for 1 more. The tests of the method as it's run here weren't blind: the calculation, and our rules for which values count, were refined after results on those cases had been seen, though nothing was fitted to them."}, "values": {"host_band_gap_eV": 2.31, "stable_charges": [1, 0, -1], "transition_levels": [{"charges": "+1/0", "above_valence_band_eV": 2.19, "below_conduction_band_eV": 0.13, "doubt": "One of its states may have a widely spread carrier, so it is less sure"}, {"charges": "0/-1", "above_valence_band_eV": 2.31, "below_conduction_band_eV": 0.0, "doubt": "One of its states may have a widely spread carrier, so it is less sure"}]}}}, "agreement": "The functionals r²SCAN, HSE06 and DD-RSH-CAM agree that this defect can turn positive (a donor level) or negative (an acceptor level), but not on its charges: in r²SCAN and HSE06 it is stable at a charge of +1 and −1; in DD-RSH-CAM at +1, 0 and −1. A level counts here however deep it is, and needn't dope the crystal. Further charges may be stable in HSE06. The one level that can be compared is (+1/−1): r²SCAN and HSE06 put it 86% and 92% of the way up their gaps, and differ by 6% of the gap. These results aren't independent: they share the structures that were supplied, the hybrids otherwise start from r²SCAN's structures and spins, or from each other's, and try no other charge, and r²SCAN takes HSE06's band edges.", "formation_energy_from_the_elements_in_mid_gap": {"about": "The guest comes from its element at 0 K, and any atom that it replaces returns to its own, so no compound limits their chemical potentials. The Fermi level is in the middle of HSE06's gap, and each method has its own lowest charge there. The elements have r²SCAN's structures and magnetic orders in each method, but for weak moments and moves worth under 0.05 eV, and any change that r²SCAN found in a larger supercell is added in each. Unless it's noted otherwise, the r²SCAN and rev-vdW-DF2 values are VASP's, shifted by our DFT code's difference from it on single points in r²SCAN. The HSE06 value comes from the same code and supercells as its levels, with no dispersion forces. The rev-vdW-DF2 value comes from single points in VASP on r²SCAN's structures and spins, at each charge within 0.5 eV of the lowest in r²SCAN. HSE06's and rev-vdW-DF2's formation energies haven't been checked against measurements.", "r²SCAN": {"program": "VASP, shifted towards our DFT code", "charge": 1, "energy_eV": 1.79}, "HSE06": {"program": "our DFT code", "charge": 1, "energy_eV": 1.56, "by_charge_with_fermi_level_at_valence_band_top_eV": {"+1": 0.43, "−1": 4.6}}, "rev-vdW-DF2": {"program": "VASP, shifted towards our DFT code", "charge": 1, "energy_eV": 1.81}, "agreement": {"on_the_sign": "they agree", "spread_eV": 0.25, "spread_as_percent_of_the_mean_size": 15}}, "explaining_quantities": {"about": "These are for the first supercell, and the charges that came out stable, except those whose energy is only an estimate. Each functional relaxes from the last one's structure, and stops once it's predicted to gain under 8 meV more (16 in r²SCAN, after its first step), so distances may be a few hundredths of an Å off its own minimum, or still the last one's. One k-point can split bonds that should be equal, by as much as 6% for a soft centre in a narrow gap, and so a splitting of that size doesn't show a real distortion. A guest's move off its site may be false too. Orbitals are Kohn–Sham ones at the supercell's one k-point, which misses the band edges, and count from that functional's own valence-band top with no correction for the cell's charge, so they aren't transition levels. The nearest atoms needn't all be bonded.", "host_band_edges_on_r²SCAN's_structure_with_the_mean_potentials_aligned": {"r²SCAN": {"valence_band_top_eV": 0.0, "conduction_band_bottom_eV": 1.85}, "HSE06": {"valence_band_top_eV": -0.25, "conduction_band_bottom_eV": 2.01}}, "host_static_permittivity_in_r²SCAN_principal_values": [11.4, 11.4, 11.4], "r²SCAN": {"moments_and_shares": "within VASP's atomic spheres", "by_charge": {"+1": {"no_atom_moved_in_this_functional": true, "nearest_atoms_Å": {"P": [2.36, 2.38, 2.41, 2.41], "Ga": [2.69, 2.76, 2.78, 2.79, 2.8, 2.86]}, "largest_move_of_a_host_atom_Å": 0.08, "the_cell's_moment_μB": 0, "highest_filled_orbital": {"eV": -0.1, "percent_on_the_guest": 5}, "lowest_empty_orbital": {"eV": 1.83, "percent_on_the_guest": 22}}, "-1": {"nearest_atoms_Å": {"P": [2.16, 2.3, 2.3], "Ga": [2.33]}, "largest_move_of_a_host_atom_Å": 1.81, "the_cell's_moment_μB": 0, "highest_filled_orbital": {"eV": 0.85, "percent_on_the_guest": 6}, "lowest_empty_orbital": {"eV": 2.29, "percent_on_the_guest": 3}}}}, "HSE06": {"moments_and_shares": "Hirshfeld's and Voronoi's, in our DFT code", "by_charge": {"+1": {"nearest_atoms_Å": {"P": [2.37, 2.39, 2.42, 2.42], "Ga": [2.71, 2.77, 2.78, 2.8, 2.8, 2.85]}, "largest_move_of_a_host_atom_Å": 0.08, "the_cell's_moment_μB": 0, "highest_filled_orbital": {"eV": -0.17, "percent_on_the_guest": 2}, "lowest_empty_orbital": {"eV": 2.38, "percent_on_the_guest": 13}}, "-1": {"nearest_atoms_Å": {"P": [2.17, 2.31, 2.32], "Ga": [2.34]}, "largest_move_of_a_host_atom_Å": 1.82, "the_cell's_moment_μB": 0, "highest_filled_orbital": {"eV": 0.98, "percent_on_the_guest": 3}, "lowest_empty_orbital": {"eV": 2.72, "percent_on_the_guest": 1}}}}, "DD-RSH-CAM": {"moments_and_shares": "Hirshfeld's and Voronoi's, in our DFT code", "by_charge": {"+1": {"nearest_atoms_Å": {"P": [2.38, 2.39, 2.43, 2.42], "Ga": [2.72, 2.77, 2.78, 2.8, 2.8, 2.85]}, "largest_move_of_a_host_atom_Å": 0.08, "the_cell's_moment_μB": 0, "highest_filled_orbital": {"eV": -0.18, "percent_on_the_guest": 1}, "lowest_empty_orbital": {"eV": 2.53, "percent_on_the_guest": 10}}, "0": {"nearest_atoms_Å": {"P": [2.38, 2.4, 2.4, 2.44], "Ga": [2.74, 2.75, 2.75, 2.77, 2.8, 2.81]}, "largest_move_of_a_host_atom_Å": 0.08, "the_cell's_moment_μB": 1, "moment_on_the_guest_μB": 0.08, "highest_filled_orbital": {"eV": 2.08, "percent_on_the_guest": 10}, "lowest_empty_orbital": {"eV": 2.64, "percent_on_the_guest": 7}}, "-1": {"nearest_atoms_Å": {"P": [2.18, 2.35, 2.35], "Ga": [2.35]}, "largest_move_of_a_host_atom_Å": 1.8, "the_cell's_moment_μB": 0, "highest_filled_orbital": {"eV": 1.04, "percent_on_the_guest": 2}, "lowest_empty_orbital": {"eV": 2.78, "percent_on_the_guest": 1}}}}}, "structure": {"host": {"relaxed_in": "r²SCAN", "relaxed_by": "our DFT code", "cell": {"a": 5.452}, "sites": [["Ga", "4a", 0, 0, 0], ["P", "4c", 0.25, 0.25, 0.25]], "starting_structure": "a measured one from the Crystallography Open Database"}, "defect_in_r²SCAN": {"supercell_vectors_Å": [[-8.178, 0.0, 8.178], [0.0, 8.178, 8.178], [-8.178, 8.178, 0.0]], "the_16_nearest_atoms_from_the_guest_by_charge_Å": {"+1": [["P", 1.38, -1.32, 1.39], ["P", -1.41, -1.31, -1.4], ["P", -1.38, 1.44, 1.36], ["P", 1.35, 1.45, -1.38], ["Ga", -0.01, -2.69, -0.01], ["Ga", 2.76, 0.07, 0.0], ["Ga", -0.01, 0.07, 2.78], ["Ga", -0.03, 0.08, -2.79], ["Ga", -2.8, 0.07, -0.02], ["Ga", -0.02, 2.86, -0.01], ["P", 1.35, -4.02, -1.38], ["P", -1.38, -4.02, 1.36], ["P", 4.07, -1.3, -1.38], ["P", 1.35, -1.3, -4.1], ["P", -1.39, -1.3, 4.09], ["P", -4.11, -1.3, 1.36]], "-1": [["P", -1.76, 0.9, -0.88], ["P", 1.03, 0.95, 1.83], ["P", 1.08, -1.81, -0.92], ["Ga", 0.6, -1.59, 1.6], ["Ga", -0.38, 2.22, -2.19], ["P", -1.74, -1.91, 1.97], ["Ga", 2.42, 2.27, 0.5], ["Ga", 2.43, -0.47, -2.26], ["Ga", -3.06, -0.46, -2.22], ["Ga", -3.05, 2.25, 0.49], ["P", 1.03, 0.9, -3.57], ["P", 1.03, 3.6, -0.87], ["Ga", -0.3, -3.18, -2.21], ["Ga", -0.32, 2.25, 3.21], ["P", 3.78, 0.89, -0.87], ["Ga", 2.38, -0.48, 3.22]]}}}, "notes": {"on all the methods": ["Charges from +3 to −1 were calculated, in a supercell of 54 atoms whose images lie 11.6 Å apart. There, at one mean-value k-point, away from Γ, VASP relaxed 48 defect structures with PBEsol, and then, with r²SCAN, the best at each charge that the defect held. A relaxation stops, often at its first step in the second functional, once it is predicted to gain under 4 meV more in the first or 8 meV in the second (16 after its first step), and that gain is counted. One that runs out of steps may have up to 50 meV left. The size correction (after Kumagai and Oba) uses a static permittivity of 11.4. Of the structures in PBEsol, 28 began from random places, at charges of +1, 0 and −1, and seven of these came to no usable end. Where PBEsol left other forms near the best there, the lowest few were relaxed in r²SCAN too. Last, four in PBEsol began from the best structure of a nearby charge. That stage, with its finds carried to nearby charges, lowered the first supercell's own state by 0.24 eV at 0. After all that, one more structure was supplied, since other runs of ours suggested a lower state or a further stable charge. At −1 there was one that we had reached by relaxations, at this charge or others, from a structure that our searches by DFT had found for another guest in this crystal. That one was relaxed in r²SCAN in the first supercell and, if it was sound there, in the larger one, which decides. That lowered r²SCAN's own state by 0.57 eV at −1. Each form that we had reached so was also tried in PBEsol at any nearby charge where it seemed promising, and only the best were supplied.", "But for what was supplied, only its likeliest places and some random ones were calculated, so a lower one may have been missed.", "A guest that takes a host atom's site, and leaves that atom between the others, can count as this defect too, but the search often misses such forms. The values aren't compared with those of the two as separate defects, which may cost less.", "Only the nearest neighbours are listed, so longer bonds may be left out.", "Every value leaves out spin–orbit coupling, which in r²SCAN narrows the host's gap by 0.03 eV (1%).", "The host was relaxed with its symmetry kept. On a coarser k-mesh that both codes took, VASP's gap with the supercell's PAW files differs from our DFT code's in HSE06 by +0.000 eV (+0.0%), and in DD-RSH-CAM by +0.011 eV (+0.5%).", "DD-RSH-CAM's share of exact exchange comes from the electronic permittivity in r²SCAN, and wasn't made self-consistent. Fitted to the screening in the random-phase approximation on r²SCAN's bands, its inverse range is 1.25 Å⁻¹.", "The search can still miss a lower structure. In 91 settled defects of a random sample, twelve further random starting structures at each charge that they held lowered the least energy at some Fermi level by over 0.1 eV in 11, in r²SCAN's first supercell. The median of those falls was 0.4 eV (17% of the gap), and the largest 1.9 eV. Counting unstable charges too, 27 of 424 states fell by over 0.1 eV. This record's values include no such further random structures.", "At a charge of 0, the stage with random starts replaced the search's earlier state, for a gain of under 0.5 eV. That earlier state didn't go on to any larger supercell or hybrid, where it could be the lower. ", "To scale any error here, 0.1 eV is 4.4% of this crystal's gap in HSE06. The tests and other runs of ours that the methods' notes cite mostly used earlier builds of the programs."], "on r²SCAN": ["Aligned by the mean electrostatic potential, HSE06's valence-band top lies 0.25 eV below r²SCAN's, and its conduction-band bottom 0.16 eV above r²SCAN's, whose gap is 1.85 eV with the supercell's settings. Unless it is said below, a deep level stays put while those edges move, so its depth changes by that edge's shift.", "With r²SCAN, VASP also relaxed the states that are stable or nearly so in a larger supercell, of 128 atoms whose images lie 15.4 Å apart, and corrected them likewise. That changed their energies by −0.01 eV at +1, +0.01 eV at 0 and −0.05 eV at −1. The results include those changes, while the structures and the relaxation that follows a capture are the first cell's. Any other charge takes the change of the nearest one that was repeated. Counting from the valence-band top, the first cell alone gave (+1/−1) at 1.98 eV.", "The level (+1/−1) takes more than one electron at once (negative U), and there the charge 0 lies 0.16 eV higher.", "At a charge of +1, it has 4 P at 2.36 to 2.41 Å and 6 Ga at 2.69 to 2.86 Å. At a charge of −1, it has 3 P at 2.16 to 2.30 Å and 1 Ga at 2.33 Å, and one Ga atom has moved 1.8 Å away from it.", "The following capture's numbers are only for information, and aren't settled, since a carrier has a wide orbital, which so small a cell confines. At a charge of −1 the defect can capture a hole from the valence-band top, which frees 1.80 eV. The atoms then rearrange, by 23.0 amu^½ Å in mass-weighted distance. An atom moves by 1.5 Å or more, even to the nearest copy of the final structure. Any error in HSE06's gap passes into these energies. So this capture's relaxation may include a step from one well to another, which one pair of parabolas doesn't describe, and no phonon energy, Huang–Rhys factor, barrier or width is given. This capture is at the level (0/−1), 1.80 eV above the valence-band top and 0.46 eV below the conduction-band bottom. That isn't among the levels above, since the state at a charge of 0 misses being stable by 0.16 eV where it comes nearest. In that state, with one unpaired electron and 51% of the atoms' spin on one Cu and two Ga, it has 4 P at 2.36 to 2.42 Å and 6 Ga at 2.73 to 2.81 Å.", "Where Cu has a partly filled d or f shell, its levels are less sure, since r²SCAN misplaces such a shell.", "These further numbers aren't settled. At a charge of 0 the search for a trapped electron found one that is bound by 0.39 eV, but only 22% of it lies on its leading atom. The distortion that traps the electron costs 0.09 eV, so that its light would peak at 1.78 eV.", "The chemical potentials rest on energies at 0 K in r²SCAN, by our DFT code, of the elements, the host and any competing phases, each relaxed within its symmetry and searched for lower magnetic states in small cells. Those phases were picked from lists of known and predicted crystals by earlier calculations and learned potentials' estimates, so one may have been missed. Unmeasured cells that seem to be only the host with a little of the guest weren't counted."], "on HSE06": ["Our DFT code then relaxed the perfect cell and four of the defect's structures in HSE06, on the same lattice. The perfect cell's atoms hardly moved. The valence-band top is the perfect cell's highest level, moved by HSE06's step from its k-point to the true top, and the gap of 2.3 eV is HSE06's by our DFT code.", "At each structure's end our DFT code searched for a lower electronic state, with the net spin free. The atoms were held in that search, so it can miss a state that is lower only once they have moved. For the states that count it found none more than 0.03 eV lower.", "Last, this hybrid relaxed the defect straight from each supplied structure. At −1 that gave the state that counts, whose gain on relaxing is from there.", "With r²SCAN, VASP also relaxed the states that are stable or nearly so in a larger supercell, of 128 atoms whose images lie 15.4 Å apart, and corrected them likewise. That changed their energies by −0.01 eV at +1, +0.01 eV at 0 and −0.05 eV at −1. HSE06 wasn't run in that cell, and its energies at those charges are given the same changes. Any other charge takes the change of the nearest one that was repeated.", "As the Fermi level rises through the gap, the defect's charge goes from +1 to −1. (+1/−1) lies 2.08 eV above the valence-band top and 0.18 eV below the conduction-band bottom. It takes more than one electron at once, but there the charge 0 lies 0.02 eV higher, so near that a negative U isn't shown.", "Counting from the valence-band top, the study from r²SCAN's energies, in the same gap, has (+1/−1) at 1.95 eV.", "At a charge of +1, it has 4 P at 2.37 to 2.42 Å and 6 Ga at 2.71 to 2.85 Å. At a charge of −1, it has 3 P at 2.17 to 2.32 Å and 1 Ga at 2.34 Å, and one Ga atom has moved 1.8 Å away from it.", "The defect's own relaxation in HSE06 gained 0.01 eV at +1, 0.01 eV at 0 and 0.02 eV at −1.", "The following capture's numbers are only for information, and aren't settled, since one of its two states isn't counted as stable. At a charge of −1 the defect can capture a hole from the valence-band top, which frees 2.07 eV. The atoms then rearrange, by 23.0 amu^½ Å in mass-weighted distance, and give 0.92 eV to phonons, so the emission peaks at 1.15 eV. Of that relaxation, 0.04 eV is the correction for the cell's size, mostly for the ions' polarisation beyond it. The motion and its forces are only those within the cell. An atom moves by 1.5 Å or more, even to the nearest copy of the final structure. Any error in HSE06's gap passes into these energies. So this capture's relaxation may include a step from one well to another, which one pair of parabolas doesn't describe, and no phonon energy, Huang–Rhys factor, barrier or width is given. This capture is at the level (0/−1), 2.07 eV above the valence-band top and 0.19 eV below the conduction-band bottom. That isn't among the levels above, since the state at a charge of 0 misses being stable by 0.02 eV where it comes nearest. In that state, with one unpaired electron and 41% of the atoms' spin on one Cu, two Ga and two P, it has 4 P at 2.38 to 2.43 Å and 6 Ga at 2.73 to 2.80 Å.", "Where Cu has a partly filled d or f shell, its levels are less sure, since its starting structures and spins come mostly from semilocal functionals, and a hybrid too can misplace such a shell."], "on DD-RSH-CAM": ["Our DFT code then relaxed the perfect cell and four of the defect's structures in DD-RSH-CAM, on the same lattice. The perfect cell's atoms hardly moved. The valence-band top is the perfect cell's highest level, moved by DD-RSH-CAM's step from its k-point to the true top, and the gap of 2.3 eV is DD-RSH-CAM's by our DFT code. DD-RSH-CAM's share of exact exchange falls from 100% at short range to 11% at long range, which is the inverse of the crystal's electronic permittivity, and is half way between at 0.4 Å.", "A carrier is widely spread in the hybrid. Such an electron's level is less sure, and for interstitial 3d metals in Si has come out too shallow.", "At each structure's end our DFT code searched for a lower electronic state, with the net spin free. The atoms were held in that search, so it can miss a state that is lower only once they have moved. For the states that count it found none more than 0.03 eV lower.", "Last, this hybrid relaxed the defect straight from each supplied structure. At −1 that gave the state that counts, whose gain on relaxing is from there.", "With r²SCAN, VASP also relaxed the states that are stable or nearly so in a larger supercell, of 128 atoms whose images lie 15.4 Å apart, and corrected them likewise. That changed their energies by −0.01 eV at +1, +0.01 eV at 0 and −0.05 eV at −1. DD-RSH-CAM wasn't run in that cell, and its energies at those charges are given the same changes. Any other charge takes the change of the nearest one that was repeated.", "As the Fermi level rises through the gap, the defect's charge goes from +1 to 0, then −1. (+1/0) lies 2.19 eV above the valence-band top and 0.13 eV below the conduction-band bottom. (0/−1) lies 2.31 eV above the valence-band top and 0.00 eV below the conduction-band bottom.", "Counting from the valence-band top, the study from r²SCAN's energies, in HSE06's gap of 2.3 eV, has (+1/−1) at 1.95 eV. That puts (+1/−1) 0.31 eV below HSE06's conduction-band bottom.", "At a charge of +1, it has 4 P at 2.38 to 2.43 Å and 6 Ga at 2.72 to 2.85 Å. At a charge of 0, with one unpaired electron and 43% of the atoms' spin on three Ga, one Cu and three P, it has 4 P at 2.38 to 2.44 Å and 6 Ga at 2.74 to 2.81 Å. At a charge of −1, it has 3 P at 2.18 to 2.35 Å and 1 Ga at 2.35 Å, and one Ga atom has moved 1.8 Å away from it.", "The defect's own relaxation in DD-RSH-CAM gained 0.01 eV at +1, 0.02 eV at 0 and 0.04 eV at −1. At a charge of 0 a carrier has a wide orbital, which in so small a cell gains up to 0.19 eV too much by exchange with itself, so it may be bound that much less.", "Where Cu has a partly filled d or f shell, its levels are less sure, since its starting structures and spins come mostly from semilocal functionals, and a hybrid too can misplace such a shell.", "The charge 0 is stable by only 0.06 eV, which is within this method's error, so it may not be stable at all. The level (0/−1) lies so near the conduction-band bottom that the charge −1 may not be stable."]}, "run_times": ["HSE06 single point, with a search for lower states, in our DFT code (54 atoms): 12 s on one H200.", "HSE06 relaxation, with a search for lower states, in our DFT code (54 atoms): 13 s on one H200.", "HSE06 band edges of the host in our DFT code (2 atoms): 6 s on 16 vCPUs (AMD EPYC).", "HSE06 relaxation, with a search for lower states, in our DFT code, 3 runs (55 atoms): 226 to 461 s each on 8 vCPUs (AMD EPYC, Intel Xeon).", "DD-RSH-CAM single point, with a search for lower states, in our DFT code (54 atoms): 22 s on one H200.", "DD-RSH-CAM relaxation, with a search for lower states, in our DFT code (54 atoms): 11 s on one H200.", "DD-RSH-CAM band edges of the host in our DFT code (2 atoms): 7 s on 16 vCPUs (AMD EPYC).", "DD-RSH-CAM relaxation, with a search for lower states, in our DFT code, 3 runs (55 atoms): 319 to 480 s each on 8 vCPUs (AMD EPYC, Intel Xeon).", "HSE06 relaxation, with a search for lower states, in our DFT code, 2 runs (55 atoms): 13 to 22 s each on one H100.", "HSE06 single point, with a search for lower states, in our DFT code (55 atoms): 14 s on one H100.", "DD-RSH-CAM relaxation, with a search for lower states, in our DFT code (55 atoms): 21 s on one H100.", "HSE06 single point of a reference in our DFT code (1 atoms): 14 s on 8 vCPUs (AMD EPYC).", "r²SCAN single point, with a search for lower states, in our DFT code, 3 runs (54 to 55 atoms): 65 to 77 s each on 8 vCPUs (AMD EPYC 9755, Intel Xeon).", "r²SCAN single point of a reference in our DFT code (1 atoms): 4 s on 8 vCPUs (AMD EPYC)."]}